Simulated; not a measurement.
{"formula": "Tl2GaCrO6", "space_group": "C2/m", "property": "band gap", "method": {"name": "HSE06, without phonons or spin–orbit coupling", "program": "dft", "known_error": "In our tests on 44 magnetic insulators of 3d metals, HSE06 missed the measured gap, mostly an edge of absorption, by 0.7 eV on average, and was usually too wide."}, "notes": ["Whether the gap is direct is judged in the zone of the magnetic cell, which is twice as large as the crystal's primitive cell and folds its bands.", "Spin–orbit coupling, which is left out, may narrow this gap.", "In our tests on 202 insulators with thallium, it took 0.15 eV off the gap in the median, and up to 1.0.", "HSE06 can hold up moments and open a false gap in a compound that is really a metal, as many with one d electron or a mixed valence are.", "HSE06 with spin–orbit coupling isn't set up here for magnets.", "The remaining notes are on the crystal's structure and ground state.", "Without a U, r²SCAN can turn an insulating oxide or halide with moments into a metal.", "r²SCAN can give a metal moments that are too large, or that the real one lacks, and can choose the wrong order."], "values": {"band_gap_eV": 1.24, "gap_type": "indirect", "least_direct_gap_eV": 1.59, "band_gap_with_spin_orbit_eV": null}, "structure": {"cell": {"a": 9.372, "b": 5.448, "c": 5.291, "beta": 124.08}, "sites": [["Tl", "4i", 0.2501, 0, 0.7714], ["Ga", "2a", 0, 0, 0], ["Cr", "2d", 0, 0.5, 0.5], ["O", "4i", 0.2522, 0, 0.3736], ["O", "8j", 0.0661, 0.2496, 0.817]], "relaxed_in": "r²SCAN", "starting_structure": "a calculated one from the Alexandria database"}, "ground_state": {"method": "r²SCAN", "program": "dft", "energy_above_hull_meV_per_atom": 131, "band_gap_eV": 0.0, "band_gap_with_spin_orbit_eV": 0.0, "magnetic_order": "antiferromagnetic"}, "notes_on_the_results": {"notes": ["The structure was relaxed as a metal's, since r²SCAN leaves it no gap."]}, "run_times": {"this_property": ["HSE06 single point with band energies (20 atoms, 64 k-points, bands at 1 k-point, spin-polarised): 68 s on 16 vCPUs (Intel Xeon)."]}}